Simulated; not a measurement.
{"formula": "ScRh6SiAs3", "space_group": "P-6m2", "property": "electric field gradients and quadrupole couplings", "method": {"name": "r²SCAN", "program": "dft", "known_error": "In our tests on 74 crystals, 83 quadrupole couplings of various elements lay typically 10% from the measured ones, and within 25% four times in five, though small ones can be far off."}, "notes": ["The gradients are for atoms at rest. Vzz is the tensor's principal value of largest size. A coupling is the size of eQVzz/h, for the isotope's tabulated quadrupole moment Q (Stone, IAEA, INDC(NDS)-0833, 2021). A site's number counts its element's sites in the structure's order."], "caution": "Some of these results are doubtful; see the notes after them.", "values": {"sites": {"Sc": {"Vzz_1e21_V_per_m2": -1.03, "asymmetry": 0.0, "isotope": "45Sc", "quadrupole_coupling_size_MHz": 5.46, "highest_NQR_line_MHz": 1.17}, "Rh1": {"Vzz_1e21_V_per_m2": -4.72, "asymmetry": 0.64}, "Rh2": {"Vzz_1e21_V_per_m2": -1.06, "asymmetry": 0.03}, "Si": {"Vzz_1e21_V_per_m2": -0.35, "asymmetry": 0.0}, "As": {"Vzz_1e21_V_per_m2": -6.09, "asymmetry": 0.96, "Vzz_axis": "at right angles to c", "isotope": "75As", "quadrupole_coupling_size_MHz": 45.8, "highest_NQR_line_MHz": 26.2}}}, "structure": {"cell": {"a": 7.146, "c": 3.7}, "sites": [["Sc", "1a", 0, 0, 0], ["Rh", "3j", 0.5322, 0.4678, 0], ["Rh", "3k", 0.1988, 0.8012, 0.5], ["Si", "1c", "1/3", "2/3", 0], ["As", "3k", 0.8125, 0.1875, 0.5]], "relaxed_in": "r²SCAN", "starting_structure": "a guess, made by putting other elements into another crystal's structure, and relaxing or resizing it with learned potentials"}, "ground_state": {"method": "r²SCAN", "program": "dft", "energy_above_hull_meV_per_atom": 0, "magnetic_order": "none"}, "notes_on_the_results": {"notes": ["By Löwdin's projections, As's p orbital along the axis of Vzz holds 1.19 electrons, and the two across it 1.17 each on average. These counts move charge from anions to cations, so they compare only between sites with like neighbours, and to about 0.03 electron. In our tests an imbalance of under 0.2 electron followed the gradient poorly.", "At Sc, Rh1, Rh2 and Si, a coarser mesh of k-points may change the gradient by up to a quarter, or by 0.04 × 10²¹ V/m² where it is small.", "Where the asymmetry is near 1, Vzz's sign and axis say little."]}, "run_times": {"this_property": ["r²SCAN single point with electric field gradients, 2 runs (11 atoms): 28 s (637 k-points) and 50 s (1,377 k-points) on 4 vCPUs (AMD EPYC).", "r²SCAN single point (11 atoms, 637 k-points): 45 s on 4 vCPUs (AMD EPYC).", "Together these used 8.2 vCPU-minutes."]}}